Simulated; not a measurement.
{"material": "amorphous P₀.₇Y₀.₃O₂.₂ on GaN", "family": "amorphous insulators on GaN and silicon carbide", "design": {"channel": "GaN", "host": "P", "guest": "Y", "share": 0.3, "nitrogen": 0}, "what": "one cell of amorphous P₀.₇Y₀.₃O₂.₂", "formula": "Y10O75P24", "method": "Quenched from the melt with the learned potential PET-MAD, which also gave the vibrations, and relaxed with its cell in r²SCAN (our DFT code). The gap with vibrations is from one snapshot, so its difference from the gap at rest is noisy. A gap is at Γ. It passes over one filled level for every 20 anions, and up to as many empty ones that are spread over fewer than ten atoms. The optical permittivity is from r²SCAN in VASP.", "check_against_measurements": {"summary": "Barriers for holes were compared with 18 photoemission values from three groups, mostly of simple oxides on GaN. A change of insulator within one group's values was 0.63 eV off, against 1.03 eV for predicting no change, but among the metal oxides alone it was hardly better than predicting no change. Barriers for electrons failed the same check (1.6 eV off, no better than no change), and oxynitrides, the interface's own dipole and the other properties are unchecked.", "properties": {"barrier for holes": {"bar": "missed, with an error in a change of 0.63 eV, where 0.5 was allowed and predicting no change gives 1.03", "least_change_taken_as_resolved": "0.65 eV"}}, "failed": {"barrier for electrons": "an error in a change of 1.63 eV, against a bar of 0.50 and 1.60 for predicting no change"}}, "known_limit": "Against 12 measured cases on GaN and SiC, ten of this method's conduction edges were within about 0.8 eV, as often high as low. MgO's was about 3 eV too low, and that of an oxide of Al and Ti 1.5 eV too high. So a change in the barrier for electrons between insulators was no better than predicting none.", "caveats": ["By our own rule, a cell is partly crystallised if its cations' strongest Bragg peak is over half a perfect crystal's. Glassy ones have 0.15 to 0.4 of it, and some lie between.", "The hybrid's gaps of these glasses can miss those of real films by about 2 eV either way. Silica's is 9.9 eV against a measured 8.9 (Afanas'ev and Stesmans, 2000), and MgO's barriers on GaN are 2.3 eV for holes and 0.1 for electrons, against a measured 1.2 and 2.8 (Supardan and colleagues, 2019)."], "quench_ps": 13.8, "partly_crystallised": false, "density_g_cm3": 2.778, "optical_permittivity_zz": 2.361, "gap_ev": {"r2scan": 5.594, "hse06": 6.674, "dielectric_dependent_pbe0": 9.173, "dielectric_dependent_pbe0_with_vibrations": 8.82}, "cations": {"P": {"anions_around": 4.0, "median_bond_angstrom": 1.527}, "Y": {"anions_around": 6.6, "median_bond_angstrom": 2.304}}, "largest_force_left_ev_angstrom": 0.031, "structure_from_learned_potential": {"lattice_angstrom": [[11.977, 0.0, 0.0], [0.0, 11.977, 0.0], [0.0, 0.0, 11.977]], "sites_fractional": [["P", 0.8474, 0.2623, 0.2909], ["O", 0.2123, 0.2763, 0.4881], ["P", 0.4416, 0.8483, 0.0802], ["O", 0.2463, 0.5284, 0.3265], ["O", 0.7317, 0.5112, 0.264], ["O", 0.1768, 0.5633, 0.0089], ["O", 0.758, 0.3769, 0.5821], ["O", 0.2999, 0.0415, 0.8833], ["O", 0.2845, 0.7182, 0.2502], ["P", 0.6761, 0.1171, 0.6135], ["O", 0.8357, 0.1329, 0.2722], ["O", 0.4231, 0.8345, 0.461], ["O", 0.2117, 0.1713, 0.0222], ["O", 0.9066, 0.8806, 0.9347], ["P", 0.8371, 0.2879, 0.5318], ["P", 0.3308, 0.9457, 0.7888], ["O", 0.706, 0.0885, 0.9327], ["O", 0.0468, 0.0895, 0.5928], ["P", 0.7734, 0.8948, 0.6019], ["P", 0.2875, 0.4418, 0.7401], ["O", 0.1504, 0.3327, 0.1481], ["O", 0.47, 0.5763, 0.9753], ["O", 0.2706, 0.2189, 0.3011], ["O", 0.5732, 0.2507, 0.8967], ["O", 0.0634, 0.8973, 0.507], ["O", 0.365, 0.7656, 0.0288], ["O", 0.4114, 0.6325, 0.3923], ["P", 0.1373, 0.4823, 0.9225], ["O", 0.8452, 0.5477, 0.4973], ["O", 0.4884, 0.9395, 0.0104], ["O", 0.0154, 0.4701, 0.9029], ["O", 0.5942, 0.7184, 0.4108], ["O", 0.9461, 0.6723, 0.3725], ["O", 0.7295, 0.8701, 0.7152], ["P", 0.5754, 0.6263, 0.9274], ["Y", 0.508, 0.5286, 0.6804], ["Y", 0.7634, 0.6764, 0.3616], ["O", 0.0386, 0.4916, 0.4228], ["O", 0.0494, 0.7495, 0.8415], ["O", 0.8741, 0.9289, 0.251], ["O", 0.185, 0.36, 0.9446], ["Y", 0.4877, 0.393, 0.9795], ["O", 0.2818, 0.8374, 0.8276], ["P", 0.2593, 0.8462, 0.2264], ["O", 0.1759, 0.8484, 0.1318], ["O", 0.2713, 0.9841, 0.6806], ["O", 0.3249, 0.5124, 0.6433], ["O", 0.6982, 0.8561, 0.0198], ["O", 0.6319, 0.529, 0.8606], ["Y", 0.835, 0.4947, 0.892], ["P", 0.471, 0.2487, 0.569], ["O", 0.86, 0.6735, 0.9047], ["O", 0.692, 0.0009, 0.5595], ["P", 0.7244, 0.437, 0.1629], ["P", 0.2837, 0.6418, 0.3627], ["O", 0.2243, 0.9101, 0.3261], ["O", 0.6087, 0.4121, 0.118], ["P", 0.2904, 0.1972, 0.4216], ["Y", 0.6181, 0.9215, 0.8666], ["O", 0.115, 0.9963, 0.9759], ["P", 0.9873, 0.5981, 0.4676], ["O", 0.2025, 0.518, 0.8124], ["O", 0.7621, 0.3089, 0.2081], ["Y", 0.9943, 0.9182, 0.095], ["Y", 0.1397, 0.3737, 0.3326], ["O", 0.5643, 0.7314, 0.8594], ["O", 0.5825, 0.1706, 0.544], ["O", 0.348, 0.3214, 0.0679], ["Y", 0.2039, 0.1692, 0.654], ["P", 0.7876, 0.5085, 0.6067], ["O", 0.5167, 0.3619, 0.5928], ["O", 0.3989, 0.1924, 0.6524], ["P", 0.9509, 0.7607, 0.9218], ["O", 0.7894, 0.1774, 0.589], ["O", 0.8897, 0.9589, 0.6157], ["O", 0.2791, 0.0825, 0.4752], ["P", 0.9917, 0.9933, 0.5372], ["P", 0.6864, 0.199, 0.8782], ["O", 0.4182, 0.2413, 0.4485], ["P", 0.2253, 0.2991, 0.0554], ["P", 0.1815, 0.0874, 0.9225], ["P", 0.6666, 0.7651, 0.0978], ["O", 0.9566, 0.2984, 0.5422], ["O", 0.6553, 0.1168, 0.7369], ["O", 0.3946, 0.4246, 0.8125], ["O", 0.1308, 0.1473, 0.8259], ["P", 0.9253, 0.0338, 0.2958], ["O", 0.7881, 0.2782, 0.4088], ["O", 0.7789, 0.8144, 0.5093], ["Y", 0.2524, 0.8884, 0.5052], ["O", 0.3757, 0.8974, 0.1864], ["O", 0.5419, 0.784, 0.1425], ["O", 0.8574, 0.5075, 0.7087], ["O", 0.6574, 0.6496, 0.0317], ["P", 0.4824, 0.7226, 0.4673], ["O", 0.9626, 0.3038, 0.2892], ["O", 0.2239, 0.3372, 0.717], ["O", 0.6748, 0.5609, 0.6113], ["O", 0.0114, 0.7445, 0.0402], ["O", 0.0244, 0.6453, 0.5735], ["O", 0.2242, 0.7073, 0.4504], ["O", 0.0317, 0.0601, 0.2369], ["Y", 0.1919, 0.7443, 0.9622], ["O", 0.7773, 0.2806, 0.8547], ["O", 0.8073, 0.4592, 0.0709], ["O", 0.4561, 0.9514, 0.7778], ["O", 0.7408, 0.7459, 0.1949], ["O", 0.9268, 0.0405, 0.4282], ["O", 0.4804, 0.6782, 0.5855]]}, "structure_after_r2scan": {"lattice_angstrom": [[12.104, -0.247, 0.212], [-0.247, 11.493, -0.302], [0.212, -0.302, 12.187]], "sites_fractional": [["P", 0.8416, 0.2701, 0.2784], ["O", 0.2063, 0.2816, 0.5048], ["P", 0.4354, 0.8429, 0.0768], ["O", 0.2514, 0.5067, 0.3242], ["O", 0.7384, 0.5143, 0.2523], ["O", 0.1564, 0.5589, 0.0368], ["O", 0.7659, 0.3866, 0.5813], ["O", 0.3121, 0.0388, 0.8819], ["O", 0.2934, 0.7055, 0.2526], ["P", 0.667, 0.1354, 0.593], ["O", 0.8332, 0.1328, 0.2852], ["O", 0.4196, 0.8339, 0.4661], ["O", 0.2045, 0.1533, 0.0308], ["O", 0.9148, 0.8828, 0.9559], ["P", 0.8337, 0.3028, 0.5066], ["P", 0.3406, 0.9369, 0.7854], ["O", 0.7131, 0.0743, 0.8579], ["O", 0.0371, 0.1155, 0.608], ["P", 0.767, 0.9006, 0.6013], ["P", 0.2947, 0.446, 0.7631], ["O", 0.1559, 0.3216, 0.1645], ["O", 0.4794, 0.5647, 0.9898], ["O", 0.2518, 0.2041, 0.3174], ["O", 0.5855, 0.2384, 0.8979], ["O", 0.0606, 0.9154, 0.517], ["O", 0.3594, 0.752, 0.027], ["O", 0.4131, 0.6232, 0.391], ["P", 0.1347, 0.4726, 0.9444], ["O", 0.8447, 0.5676, 0.5002], ["O", 0.4825, 0.9347, 0.0052], ["O", 0.0211, 0.4534, 0.9021], ["O", 0.5931, 0.7254, 0.4012], ["O", 0.9427, 0.6884, 0.3666], ["O", 0.7268, 0.8584, 0.7088], ["P", 0.5836, 0.6084, 0.9325], ["Y", 0.5121, 0.5463, 0.6897], ["Y", 0.764, 0.6908, 0.3484], ["O", 0.0368, 0.5116, 0.4199], ["O", 0.0498, 0.7486, 0.8447], ["O", 0.8828, 0.9223, 0.268], ["O", 0.1794, 0.3473, 0.9628], ["Y", 0.4932, 0.3755, 0.9811], ["O", 0.2937, 0.8229, 0.8237], ["P", 0.2593, 0.8343, 0.2326], ["O", 0.1724, 0.8269, 0.1467], ["O", 0.2797, 0.9742, 0.6842], ["O", 0.3278, 0.5261, 0.673], ["O", 0.6908, 0.8698, 0.0179], ["O", 0.6403, 0.5042, 0.873], ["Y", 0.8432, 0.4799, 0.8827], ["P", 0.4661, 0.2573, 0.5612], ["O", 0.8579, 0.6703, 0.9037], ["O", 0.6754, 0.0033, 0.5789], ["P", 0.7253, 0.4327, 0.1523], ["P", 0.2885, 0.6273, 0.3602], ["O", 0.2275, 0.9016, 0.3347], ["O", 0.6087, 0.4051, 0.117], ["P", 0.2773, 0.1962, 0.4346], ["Y", 0.6145, 0.9058, 0.8606], ["O", 0.141, 0.9563, 0.9782], ["P", 0.9826, 0.6219, 0.4622], ["O", 0.2186, 0.5223, 0.8504], ["O", 0.7598, 0.2988, 0.1925], ["Y", 0.0047, 0.9091, 0.1099], ["Y", 0.124, 0.3639, 0.3479], ["O", 0.5668, 0.7024, 0.8512], ["O", 0.5717, 0.1714, 0.5239], ["O", 0.3471, 0.3096, 0.0678], ["Y", 0.2063, 0.1647, 0.6684], ["P", 0.7965, 0.5264, 0.6123], ["O", 0.5173, 0.3759, 0.5834], ["O", 0.3986, 0.2017, 0.6496], ["P", 0.9522, 0.7579, 0.9271], ["O", 0.7805, 0.1805, 0.544], ["O", 0.878, 0.9778, 0.6154], ["O", 0.2676, 0.0805, 0.4916], ["P", 0.9879, 0.0132, 0.5452], ["P", 0.6899, 0.1989, 0.8398], ["O", 0.4068, 0.2447, 0.4483], ["P", 0.2244, 0.2879, 0.0668], ["P", 0.1902, 0.0644, 0.9274], ["P", 0.6612, 0.7764, 0.0948], ["O", 0.9537, 0.3047, 0.503], ["O", 0.647, 0.1881, 0.7071], ["O", 0.4027, 0.4204, 0.8198], ["O", 0.1323, 0.1177, 0.8378], ["P", 0.9282, 0.0401, 0.3055], ["O", 0.7803, 0.3123, 0.3909], ["O", 0.7746, 0.8263, 0.4999], ["Y", 0.2441, 0.8777, 0.5109], ["O", 0.3702, 0.8962, 0.1836], ["O", 0.5345, 0.784, 0.1355], ["O", 0.8728, 0.5225, 0.704], ["O", 0.6638, 0.6546, 0.0273], ["P", 0.4835, 0.7231, 0.4632], ["O", 0.9554, 0.3177, 0.2683], ["O", 0.2224, 0.34, 0.7372], ["O", 0.6856, 0.5751, 0.6342], ["O", 0.0089, 0.7325, 0.0393], ["O", 0.0204, 0.6843, 0.5622], ["O", 0.2251, 0.693, 0.4486], ["O", 0.0303, 0.0733, 0.2403], ["Y", 0.1894, 0.7392, 0.9589], ["O", 0.7838, 0.2877, 0.8371], ["O", 0.8067, 0.4533, 0.0587], ["O", 0.465, 0.9466, 0.7704], ["O", 0.7299, 0.7657, 0.1916], ["O", 0.937, 0.057, 0.434], ["O", 0.489, 0.6777, 0.5772]]}, "run_times": ["r²SCAN and HSE06 on the channel's crystal in our DFT code (4 atoms): 11 s on 16 vCPUs (Intel Xeon).", "melt, quench and vibrations of the glass with PET-MAD, 6 runs (109 atoms): 1,951 to 2,861 s each on 4 vCPUs (AMD EPYC).", "r²SCAN relaxation of the glass in our DFT code, 6 runs (109 atoms): 300 to 1,127 s each on 16 vCPUs (AMD EPYC, Intel Xeon).", "levels of the glass in our DFT code, once with HSE06 and twice with dielectric-dependent PBE0, 6 runs (109 atoms): 216 to 643 s each on 16 vCPUs (AMD EPYC, Intel Xeon).", "melt and quench of the insulator on the channel with PET-MAD, 10 runs (292 atoms): 1,308 to 1,960 s each on 16 vCPUs (AMD EPYC).", "r²SCAN relaxation of the stack in our DFT code, 10 runs (382 atoms): 491 to 900 s each on 16 vCPUs (AMD EPYC, Intel Xeon)."]}